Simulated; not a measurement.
{"formula": "NiRhTe4", "space_group": "C2/m", "property": "relaxed structure and formation energy", "method": {"name": "r²SCAN+rVV10", "program": "dft", "known_error": "On layered crystals in our tests, it missed measured formation enthalpies by 0.08 eV per atom and volumes by 1.9% on average. Its competing phases and elements may have used any of our builds. Put on one zero, their energies agreed within 0.13 meV per atom in nine of ten, but about one magnetic run in fifty ended in another state."}, "notes": ["A learned potential took the relaxation's first steps, and DFT finished it. No distortion of lower symmetry was looked for, except any that an order of spins or orbitals brings, so the crystal may be unstable against one.", "The values with spin–orbit coupling rest on a further run, with no atom moved. All the others leave it out.", "The hull is built from a list of measured and predicted phases of these elements, in the same method. Most of those were relaxed by a learned potential and then loosely by DFT, which in a few left the potential's cell as it was.", "In our tests the cohesive energies of 22 transition metals missed by 0.4 eV per atom on average, and a compound carries its elements' errors in proportion.", "The states at the Fermi level are averaged over about 0.1 eV.", "A label such as Te1 counts that element's sites, in the structure's order.", "The formation energy is relative to ferromagnetic fcc Ni, fcc Rh and trigonal Te."], "structure": {"cell": {"a": 12.647, "b": 3.91, "c": 6.781, "beta": 122.86}, "sites": [["Ni", "2a", 0, 0, 0], ["Rh", "2d", 0, 0.5, 0.5], ["Te", "4i", 0.1253, 0, 0.4552], ["Te", "4i", 0.3786, 0, 0.0381]], "relaxed_in": "r²SCAN+rVV10", "before_relaxation": {"source": "a calculated one, made by putting other elements into a structure from the Materials Project or the Crystallography Open Database and relaxing it with the learned potential PET-OMat", "space_group": "C2/m", "cell": {"a": 12.733, "b": 3.931, "c": 6.866, "beta": 122.54}, "sites": [["Ni", "2a", 0, 0, 0], ["Rh", "2d", 0, 0.5, 0.5], ["Te", "4i", 0.1237, 0, 0.449], ["Te", "4i", 0.3786, 0, 0.0416]]}}, "values": {"formation_energy_eV_per_atom": -0.353, "energy_above_hull_meV_per_atom": 9, "cohesive_energy_eV_per_atom": 3.81, "band_gap_eV": 0.0, "states_at_fermi_level_per_eV_per_atom": 0.37, "unenhanced_sommerfeld_coefficient_mJ_per_K2_per_mol_of_atoms": 0.86, "density_g_per_cm3": 7.92, "volume_Å3_per_atom": 23.47, "magnetic_order": "none", "formation_energy_with_spin_orbit_eV_per_atom": -0.351, "band_gap_with_spin_orbit_eV": 0.0, "states_at_fermi_level_with_spin_orbit_per_eV_per_atom": 0.35, "dimensions_of_bonding": 2, "is_polar": false, "nearest_neighbours_Å": {"Ni–Te": 2.58, "Rh–Te": 2.64}, "neighbours": {"Ni": "6 Te (4 at 2.58 and 2 at 2.59 Å) [NiTe₆ octahedron, angles 82 to 98°]", "Rh": "6 Te at 2.64 Å [RhTe₆ octahedron, angles 82 to 98°]", "Te1": "1 Ni at 2.59 Å and 2 Rh at 2.64 Å", "Te2": "2 Ni at 2.58 Å and 1 Rh at 2.64 Å"}, "shortest_distances_of_other_pairs_Å": {"Ni–Ni": 3.91, "Rh–Rh": 3.91, "Ni–Rh": 3.91}, "lowest_mixture_of_other_formulas": [{"formula": "Ni2RhTe6", "space_group": "P-31m", "share_of_atoms": 0.75, "formation_energy_eV_per_atom": -0.323, "structure_is_from": "Alexandria"}, {"formula": "RhTe2", "space_group": "C2/m", "share_of_atoms": 0.25, "formation_energy_eV_per_atom": -0.479, "structure_is_by_analogy": true}], "energy_above_that_mixture_meV_per_atom": 9}, "notes_on_the_results": {"notes": ["Through its 6 Te, Ni shares edges with 2 Ni and 4 Rh. Through its 6 Te, Rh shares edges with 4 Ni and 2 Rh.", "The strongest bonds, judged by their lengths, form layers, and the shortest contact between those is Te–Te at 3.47 Å.", "The RhTe₂ in the mixture lies 24 meV per atom below a measured form, which is in space group Pa-3 (COD 4124648).", "Another structure of this formula, one built by analogy with a form of NiCoTe₄, in space group P2/m, lies 5 meV per atom below the crystal, which counts as a tie, and has nearly the same volume.", "No lower state came from starting with parallel or opposed spins."]}, "run_times": {"relaxation_and_ground_state": ["r²SCAN+rVV10 single point, 5 runs (6 atoms): from 8 s (72 k-points, spin-polarised) to 28 s (270 k-points, light settings) on 4 vCPUs (Intel Xeon), summing to 96 s.", "r²SCAN+rVV10 single point, 8 runs (spin-polarised, light settings): from 6 s (6 atoms, 240 k-points) to 18 s (12 atoms, 120 k-points) on 16 vCPUs (AMD EPYC), summing to 94 s.", "r²SCAN+rVV10 relaxation, 2 runs (6 atoms): 14 s (288 k-points, 7 steps) and 30 s (675 k-points, 6 steps) on 16 vCPUs (AMD EPYC).", "r²SCAN+rVV10 single point with band energies (6 atoms, 320 k-points, bands at 482 k-points): 10 s on 16 vCPUs (AMD EPYC).", "r²SCAN+rVV10 single point with density of states (6 atoms, 135 k-points, 1,080-point k-mesh for the density of states): 10 s on 16 vCPUs (AMD EPYC).", "r²SCAN+rVV10+SOC single point with density of states (6 atoms, 135 k-points, 1,080-point k-mesh for the density of states): 21 s on 16 vCPUs (AMD EPYC).", "Together these used 54 vCPU-minutes."]}}